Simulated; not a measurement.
{"series": "Capture at the (+1/0) level of Sc on a cation's site, in several hosts", "what_changes": "the host", "about": "These values are gathered from the members' own records, and the series may have further members that aren't given here. A pair of members is compared in the methods that have both. The methods disagree on it if two put it in opposite orders, each by more than any stated margin, and it's otherwise too close to tell if one is within that margin. Signs are counted likewise. A percentage is null where the mean size is within the margin. Agreement between methods doesn't show that they're right.", "quantities": [{"quantity": "the level above the valence band, in eV", "methods_and_checks": ["DFT, in supercells of 120 to 224 sites, with the screened hybrid HSE06, r²SCAN with 1/ε∞ of exact exchange (DD-r²SCAN), the middle-range hybrid HISS and plain r²SCAN. Each has its own band edges and its own curves, along the line between the two charges' minima. A small v is a vacancy. HSE06's levels passed their lab check, missing 55 measured ones, mostly in Si, Ge and GaN, by 0.13 eV on average (10% of the gap), while HISS's and r²SCAN's failed it. HSE06's differences within a host missed by 0.14 eV, nearly their own mean size, its only three in oxides were about 0.4 eV too shallow, and no gate oxide or silicon nitride was checked."], "members": [{"member": "Sc_B in zinc-blende BAs", "note": "Its own record has further notes. In Sc_B(+1), Sc has left its site. In Sc_B(0), Sc has left its site. It's outside the gap in r²SCAN.", "HISS": 0.31, "r²SCAN": -0.06}, {"member": "Sc_Zn in zinc-blende ZnTe", "HSE06": 1.69, "DD-r²SCAN": 1.78, "HISS": 1.67, "r²SCAN": 1.51}, {"member": "Sc_In in bixbyite In₂O₃", "note": "It lies on site 2 of In's 2 kinds (6 O at a mean 2.19 Å in the crystal). Its own record has further notes.", "HSE06": 0.18, "DD-r²SCAN": 0.68, "HISS": 0.62}, {"member": "Sc_Sn in rutile SnO₂", "note": "Its own record has further notes. It's outside the gap in r²SCAN.", "HSE06": 0.32, "DD-r²SCAN": 0.97, "HISS": 0.97}, {"member": "Sc_Zn in zinc-blende ZnS", "HSE06": 3.03, "DD-r²SCAN": 3.25, "HISS": 3.18, "r²SCAN": 2.63}, {"member": "Sc_Ce in fluorite CeO₂", "note": "Its own record has further notes. The search for starts, in HSE06 or r²SCAN, met a state well under its own lowest Sc_Ce(+1), at this charge or another, in which the host had rearranged further or another defect had formed. That state wasn't taken as a start.", "HSE06": 0.79, "DD-r²SCAN": 0.85, "HISS": 1.17, "r²SCAN": 0.18}, {"member": "Sc_Ti in anatase TiO₂", "note": "Its own record has further notes. The search for starts, in HSE06 or r²SCAN, met a state well under its own lowest Sc_Ti(+1), at this charge or another, in which the host had rearranged further or another defect had formed. That state wasn't taken as a start. The search for starts, in HSE06 or r²SCAN, met a state well under its own lowest Sc_Ti(0), at this charge or another, in which the host had rearranged further or another defect had formed. That state wasn't taken as a start.", "HSE06": 0.69, "DD-r²SCAN": 0.89, "HISS": 1.26, "r²SCAN": 0.02}, {"member": "Sc_La in hexagonal La₂O₃", "note": "Its own record has further notes. It's outside the gap in r²SCAN.", "HSE06": 0.58, "DD-r²SCAN": 1.1, "HISS": 1.12, "r²SCAN": -0.04}, {"member": "Sc_Zr in monoclinic ZrO₂", "note": "Its own record has further notes. The search for starts, in HSE06 or r²SCAN, met a state well under its own lowest Sc_Zr(+1), at this charge or another, in which the host had rearranged further or another defect had formed. That state wasn't taken as a start. The search for starts, in HSE06 or r²SCAN, met a state well under its own lowest Sc_Zr(0), at this charge or another, in which the host had rearranged further or another defect had formed. That state wasn't taken as a start.", "HSE06": 0.44, "DD-r²SCAN": 0.85, "HISS": 0.96}, {"member": "Sc_Al in rhombohedral LaAlO₃", "DD-r²SCAN": 0.54}, {"member": "Sc_Hf in Hf₀.₅Zr₀.₅O₂ in hafnia's polar orthorhombic form, with Hf and Zr in alternate (001) planes", "note": "Its own record has further notes. It's outside the gap in r²SCAN. The search for starts, in HSE06 or r²SCAN, met a state well under its own lowest Sc_Hf(+1), at this charge or another, in which the host had rearranged further or another defect had formed. That state wasn't taken as a start. The search for starts, in HSE06 or r²SCAN, met a state well under its own lowest Sc_Hf(0), at this charge or another, in which the host had rearranged further or another defect had formed. That state wasn't taken as a start.", "HSE06": 0.51, "DD-r²SCAN": 0.91, "HISS": 1.03}, {"member": "Sc_Y in bixbyite Y₂O₃", "note": "It lies on site 1 of Y's 2 kinds (6 O at a mean 2.28 Å in the crystal). Its own record has further notes.", "HSE06": 0.27, "DD-r²SCAN": 0.99, "HISS": 0.76}, {"member": "Sc_Hf in monoclinic HfO₂", "note": "Its own record has further notes. The search for starts, in HSE06 or r²SCAN, met a state well under its own lowest Sc_Hf(+1), at this charge or another, in which the host had rearranged further or another defect had formed. That state wasn't taken as a start. The search for starts, in HSE06 or r²SCAN, met a state well under its own lowest Sc_Hf(0), at this charge or another, in which the host had rearranged further or another defect had formed. That state wasn't taken as a start.", "DD-r²SCAN": 0.76, "HISS": 0.8}, {"member": "Sc_Hf in polar orthorhombic HfO₂", "note": "Its own record has further notes. It's outside the gap in r²SCAN. The search for starts, in HSE06 or r²SCAN, met a state well under its own lowest Sc_Hf(+1), at this charge or another, in which the host had rearranged further or another defect had formed. That state wasn't taken as a start. The search for starts, in HSE06 or r²SCAN, met a state well under its own lowest Sc_Hf(0), at this charge or another, in which the host had rearranged further or another defect had formed. That state wasn't taken as a start.", "HSE06": 0.52, "DD-r²SCAN": 0.96, "HISS": 1.04, "r²SCAN": -0.1}, {"member": "Sc_Mg in rock-salt MgO", "HSE06": 6.26, "DD-r²SCAN": 7.32, "HISS": 6.81, "r²SCAN": 5.55}, {"member": "Sc_Si in orthorhombic Si₂N₂O", "HSE06": 0.08, "DD-r²SCAN": 0.92, "HISS": 0.5}, {"member": "Sc_Hf in hafnon, HfSiO₄", "note": "Its own record has further notes. The search for starts, in HSE06 or r²SCAN, met a state well under its own lowest Sc_Hf(+1), at this charge or another, in which the host had rearranged further or another defect had formed. That state wasn't taken as a start. The search for starts, in HSE06 or r²SCAN, met a state well under its own lowest Sc_Hf(0), at this charge or another, in which the host had rearranged further or another defect had formed. That state wasn't taken as a start.", "DD-r²SCAN": 0.88, "HISS": 0.66}, {"member": "Sc_Si in α-quartz SiO₂", "note": "Its own record has further notes. It's outside the gap in r²SCAN. The search for starts, in HSE06 or r²SCAN, met a state well under its own lowest Sc_Si(+1), at this charge or another, in which the host had rearranged further or another defect had formed. That state wasn't taken as a start.", "HSE06": 0.39, "DD-r²SCAN": 2.07, "HISS": 0.95}, {"member": "Sc_Al in α-Al₂O₃", "HSE06": 0.18, "DD-r²SCAN": 1.14, "HISS": 0.59}]}, {"quantity": "the mean of the two charges' relaxation energies, in eV", "methods_and_checks": ["DFT, in supercells of 120 to 224 sites, with the screened hybrid HSE06, r²SCAN with 1/ε∞ of exact exchange (DD-r²SCAN), the middle-range hybrid HISS and plain r²SCAN. Each has its own band edges and its own curves, along the line between the two charges' minima. A small v is a vacancy. These missed their lab check: 20 in HSE06, mostly in GaN, were too large by 0.17 eV on average (53% of their mean), as an offset and not a factor, though changes within a host were good to 28%."], "members": [{"member": "Sc_B in zinc-blende BAs", "note": "Its own record has further notes. In Sc_B(+1), Sc has left its site. In Sc_B(0), Sc has left its site. HSE06's, DD-r²SCAN's, HISS's and r²SCAN's rest on an extended curve.", "HISS": 0.53, "r²SCAN": 0.32}, {"member": "Sc_Zn in zinc-blende ZnTe", "HSE06": 0.18, "DD-r²SCAN": 0.18, "r²SCAN": 0.14}, {"member": "Sc_In in bixbyite In₂O₃", "note": "It lies on site 2 of In's 2 kinds (6 O at a mean 2.19 Å in the crystal). Its own record has further notes. HSE06's, DD-r²SCAN's and HISS's rest on an extended curve.", "HSE06": 0.95, "DD-r²SCAN": 1.09, "HISS": 1.27}, {"member": "Sc_Sn in rutile SnO₂", "note": "Its own record has further notes. HSE06's and DD-r²SCAN's rest on an extended curve.", "HSE06": 1.2, "DD-r²SCAN": 1.33, "HISS": 1.43}, {"member": "Sc_Zn in zinc-blende ZnS", "HSE06": 0.34, "DD-r²SCAN": 0.36, "r²SCAN": 0.26}, {"member": "Sc_Ce in fluorite CeO₂", "note": "Its own record has further notes. DD-r²SCAN's and r²SCAN's rest on an extended curve.", "HSE06": 1.12, "DD-r²SCAN": 1.12, "HISS": 1.29, "r²SCAN": 0.84}, {"member": "Sc_Ti in anatase TiO₂", "note": "Its own record has further notes. HSE06's, DD-r²SCAN's and r²SCAN's rest on an extended curve. In HSE06, DD-r²SCAN, HISS and r²SCAN Sc_Ti(0) changes its electronic state on the way to the conduction band, probably as its remaining hole hops to the carrier's atom.", "HSE06": 1.31, "DD-r²SCAN": 1.34, "HISS": 1.58, "r²SCAN": 0.84}, {"member": "Sc_La in hexagonal La₂O₃", "note": "Its own record has further notes. HSE06's and r²SCAN's rest on an extended curve.", "HSE06": 1.01, "DD-r²SCAN": 1.08, "HISS": 1.15}, {"member": "Sc_Zr in monoclinic ZrO₂", "note": "Its own record has further notes. HSE06's, DD-r²SCAN's and HISS's rest on an extended curve.", "HSE06": 1.12, "DD-r²SCAN": 1.2, "HISS": 1.4}, {"member": "Sc_Al in rhombohedral LaAlO₃", "note": "HSE06's, DD-r²SCAN's and HISS's rest on an extended curve.", "HSE06": 0.98, "DD-r²SCAN": 1.16, "HISS": 1.32}, {"member": "Sc_Hf in Hf₀.₅Zr₀.₅O₂ in hafnia's polar orthorhombic form, with Hf and Zr in alternate (001) planes", "note": "Its own record has further notes. HSE06's, DD-r²SCAN's and r²SCAN's rest on an extended curve.", "HSE06": 1.15, "DD-r²SCAN": 1.26, "HISS": 1.39}, {"member": "Sc_Y in bixbyite Y₂O₃", "note": "It lies on site 1 of Y's 2 kinds (6 O at a mean 2.28 Å in the crystal). Its own record has further notes. HSE06's, DD-r²SCAN's and HISS's rest on an extended curve.", "HSE06": 1.15, "DD-r²SCAN": 1.34, "HISS": 1.42}, {"member": "Sc_Hf in monoclinic HfO₂", "note": "Its own record has further notes. HSE06's, DD-r²SCAN's and HISS's rest on an extended curve.", "HSE06": 1.11, "DD-r²SCAN": 1.22, "HISS": 1.42}, {"member": "Sc_Hf in polar orthorhombic HfO₂", "note": "Its own record has further notes. HSE06's, DD-r²SCAN's and r²SCAN's rest on an extended curve.", "HSE06": 1.14, "DD-r²SCAN": 1.27, "HISS": 1.39, "r²SCAN": 0.7}, {"member": "Sc_Mg in rock-salt MgO", "note": "HSE06's and r²SCAN's rest on an extended curve.", "HSE06": 1.29, "DD-r²SCAN": 1.38, "HISS": 1.38}, {"member": "Sc_Si in orthorhombic Si₂N₂O", "note": "HSE06's and HISS's rest on an extended curve.", "HSE06": 0.88, "DD-r²SCAN": 1.05, "HISS": 1.09}, {"member": "Sc_Hf in hafnon, HfSiO₄", "note": "Its own record has further notes. HSE06's, DD-r²SCAN's and HISS's rest on an extended curve.", "HSE06": 1.06, "DD-r²SCAN": 1.34, "HISS": 1.45}, {"member": "Sc_Si in α-quartz SiO₂", "note": "Its own record has further notes. HSE06's and r²SCAN's rest on an extended curve.", "HSE06": 1.12, "DD-r²SCAN": 1.58, "HISS": 1.45}, {"member": "Sc_Al in α-Al₂O₃", "note": "HSE06's, DD-r²SCAN's and HISS's rest on an extended curve.", "HSE06": 1.45, "DD-r²SCAN": 1.73, "HISS": 1.79}]}, {"quantity": "the classical barrier to capturing an electron, in eV, where the level is in the gap and the curves give one under 2.5", "methods_and_checks": ["DFT, in supercells of 120 to 224 sites, with the screened hybrid HSE06, r²SCAN with 1/ε∞ of exact exchange (DD-r²SCAN), the middle-range hybrid HISS and plain r²SCAN. Each has its own band edges and its own curves, along the line between the two charges' minima. A small v is a vacancy. These missed their lab check: half of 16 in HSE06 were 0.12 to 2.3 eV where the measured activation energy is under 0.09, so a high one doesn't show that the real capture is slow."], "members": [{"member": "Sc_B in zinc-blende BAs", "note": "Its own record has further notes. In Sc_B(+1), Sc has left its site. In Sc_B(0), Sc has left its site. HSE06's is not found, as the level stops moving."}, {"member": "Sc_Zn in zinc-blende ZnTe", "r²SCAN": 0.04}, {"member": "Sc_In in bixbyite In₂O₃", "note": "It lies on site 2 of In's 2 kinds (6 O at a mean 2.19 Å in the crystal). Its own record has further notes."}, {"member": "Sc_Sn in rutile SnO₂", "note": "Its own record has further notes. HSE06's and DD-r²SCAN's rest on an extended curve."}, {"member": "Sc_Zn in zinc-blende ZnS", "HSE06": 0.0, "DD-r²SCAN": 0.08, "HISS": 0.08, "r²SCAN": 0.03}, {"member": "Sc_Ce in fluorite CeO₂", "note": "Its own record has further notes. HSE06's, DD-r²SCAN's, HISS's and r²SCAN's rest on an extended curve."}, {"member": "Sc_Ti in anatase TiO₂", "note": "Its own record has further notes. HSE06's, DD-r²SCAN's and HISS's rest on an extended curve. In HSE06, DD-r²SCAN and HISS Sc_Ti(0) changes its electronic state on the way to the conduction band, probably as its remaining hole hops to the carrier's atom."}, {"member": "Sc_La in hexagonal La₂O₃", "note": "Its own record has further notes. HSE06's is over 2.5."}, {"member": "Sc_Zr in monoclinic ZrO₂", "note": "Its own record has further notes. HSE06's is over 2.5."}, {"member": "Sc_Al in rhombohedral LaAlO₃"}, {"member": "Sc_Hf in Hf₀.₅Zr₀.₅O₂ in hafnia's polar orthorhombic form, with Hf and Zr in alternate (001) planes", "note": "Its own record has further notes. HSE06's is over 2.5."}, {"member": "Sc_Y in bixbyite Y₂O₃", "note": "It lies on site 1 of Y's 2 kinds (6 O at a mean 2.28 Å in the crystal). Its own record has further notes. HSE06's is over 2.5."}, {"member": "Sc_Hf in monoclinic HfO₂", "note": "Its own record has further notes. HSE06's is over 2.5. In HSE06 the carrier moves to other atoms on the way to the conduction band, and the curves follow it."}, {"member": "Sc_Hf in polar orthorhombic HfO₂", "note": "Its own record has further notes. HSE06's is over 2.5."}, {"member": "Sc_Mg in rock-salt MgO", "note": "HSE06's, DD-r²SCAN's, HISS's and r²SCAN's rest on an extended curve.", "DD-r²SCAN": 0.0, "HISS": 0.03}, {"member": "Sc_Si in orthorhombic Si₂N₂O", "note": "HSE06's is over 2.5."}, {"member": "Sc_Hf in hafnon, HfSiO₄", "note": "Its own record has further notes. HSE06's is over 2.5."}, {"member": "Sc_Si in α-quartz SiO₂", "note": "Its own record has further notes. HSE06's is over 2.5. In HSE06 the carrier moves to other atoms on the way to the conduction band, and the curves follow it."}, {"member": "Sc_Al in α-Al₂O₃", "note": "HSE06's is over 2.5."}]}, {"quantity": "the classical barrier to capturing a hole, in eV, where the level is in the gap and the curves give one under 2.5", "methods_and_checks": ["DFT, in supercells of 120 to 224 sites, with the screened hybrid HSE06, r²SCAN with 1/ε∞ of exact exchange (DD-r²SCAN), the middle-range hybrid HISS and plain r²SCAN. Each has its own band edges and its own curves, along the line between the two charges' minima. A small v is a vacancy. These missed their lab check: half of 16 in HSE06 were 0.12 to 2.3 eV where the measured activation energy is under 0.09, so a high one doesn't show that the real capture is slow."], "members": [{"member": "Sc_B in zinc-blende BAs", "note": "Its own record has further notes. In Sc_B(+1), Sc has left its site. In Sc_B(0), Sc has left its site. HSE06's, DD-r²SCAN's and HISS's rest on an extended curve.", "HSE06": 0.06, "DD-r²SCAN": 0.06, "HISS": 0.06}, {"member": "Sc_Zn in zinc-blende ZnTe", "note": "HSE06's is over 2.5."}, {"member": "Sc_In in bixbyite In₂O₃", "note": "It lies on site 2 of In's 2 kinds (6 O at a mean 2.19 Å in the crystal). Its own record has further notes. HSE06's, DD-r²SCAN's and HISS's rest on an extended curve.", "DD-r²SCAN": 0.02, "HISS": 0.07}, {"member": "Sc_Sn in rutile SnO₂", "note": "Its own record has further notes. HSE06's and DD-r²SCAN's rest on an extended curve.", "DD-r²SCAN": 0.02, "HISS": 0.04}, {"member": "Sc_Zn in zinc-blende ZnS", "note": "HSE06's is over 2.5."}, {"member": "Sc_Ce in fluorite CeO₂", "note": "Its own record has further notes. HSE06's, DD-r²SCAN's, HISS's and r²SCAN's rest on an extended curve.", "HSE06": 0.01, "DD-r²SCAN": 0.0, "HISS": 0.01}, {"member": "Sc_Ti in anatase TiO₂", "note": "Its own record has further notes. HSE06's, DD-r²SCAN's, HISS's and r²SCAN's rest on an extended curve.", "HSE06": 0.06, "DD-r²SCAN": 0.03, "HISS": 0.02}, {"member": "Sc_La in hexagonal La₂O₃", "note": "Its own record has further notes. HSE06's and DD-r²SCAN's rest on an extended curve.", "HSE06": 0.04, "DD-r²SCAN": 0.0, "HISS": 0.0}, {"member": "Sc_Zr in monoclinic ZrO₂", "note": "Its own record has further notes. HSE06's, DD-r²SCAN's and HISS's rest on an extended curve.", "DD-r²SCAN": 0.02, "HISS": 0.04}, {"member": "Sc_Al in rhombohedral LaAlO₃", "note": "HSE06's, DD-r²SCAN's and HISS's rest on an extended curve.", "DD-r²SCAN": 0.06}, {"member": "Sc_Hf in Hf₀.₅Zr₀.₅O₂ in hafnia's polar orthorhombic form, with Hf and Zr in alternate (001) planes", "note": "Its own record has further notes. HSE06's and DD-r²SCAN's rest on an extended curve.", "HSE06": 0.08, "DD-r²SCAN": 0.02, "HISS": 0.02}, {"member": "Sc_Y in bixbyite Y₂O₃", "note": "It lies on site 1 of Y's 2 kinds (6 O at a mean 2.28 Å in the crystal). Its own record has further notes. HSE06's, DD-r²SCAN's and HISS's rest on an extended curve.", "DD-r²SCAN": 0.01, "HISS": 0.07}, {"member": "Sc_Hf in monoclinic HfO₂", "note": "Its own record has further notes. HSE06's, DD-r²SCAN's and HISS's rest on an extended curve.", "DD-r²SCAN": 0.04, "HISS": 0.07}, {"member": "Sc_Hf in polar orthorhombic HfO₂", "note": "Its own record has further notes. HSE06's and DD-r²SCAN's rest on an extended curve.", "HSE06": 0.08, "DD-r²SCAN": 0.01, "HISS": 0.02}, {"member": "Sc_Mg in rock-salt MgO", "note": "HSE06's is over 2.5."}, {"member": "Sc_Si in orthorhombic Si₂N₂O", "note": "HSE06's rests on an extended curve.", "DD-r²SCAN": 0.0, "HISS": 0.08}, {"member": "Sc_Hf in hafnon, HfSiO₄", "note": "Its own record has further notes. HSE06's and DD-r²SCAN's rest on an extended curve.", "DD-r²SCAN": 0.03}, {"member": "Sc_Si in α-quartz SiO₂", "note": "Its own record has further notes. HSE06's, DD-r²SCAN's and HISS's rest on an extended curve.", "DD-r²SCAN": 0.07, "HISS": 0.04}, {"member": "Sc_Al in α-Al₂O₃", "note": "HSE06's, DD-r²SCAN's and HISS's rest on an extended curve.", "DD-r²SCAN": 0.04}]}]}